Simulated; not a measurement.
{"series": "Hf0.25Zr0.75O2 with n uncompensated anion vacancies, in a cell of 32 formula units, stress-free", "what_changes": "the number n", "about": "These values are gathered from the members' own records, and the series may have further members that aren't given here. A pair of members is compared in the methods that have both. The methods disagree on it if two put it in opposite orders, each by more than any stated margin, and it's otherwise too close to tell if one is within that margin. Signs are counted likewise. A percentage is null where the mean size is within the margin. Agreement between methods doesn't show that they're right.", "quantities": [{"quantity": "the monoclinic (P2₁/c) phase's energy over the polar phase's, in meV per formula unit", "methods_and_checks": ["DFT, from structures that the learned potential PET-MAD proposed. Each semilocal functional has its own relaxations, and any other method is a single point on those of r²SCAN+rVV10. The nearest checks against measurements follow, for r²SCAN+rVV10. The tetragonal phase's energy over the monoclinic's at 0 K, against the heats of that change in hot HfO2 and ZrO2: 28% too high on 2 values (mark 30%); the change is 98% off. This missed our marks. Whether the dopants with which one lab found a high remanent polarisation (Y, La, Sr, Ba, Nd, Sm and Er) favour polar over monoclinic HfO2, at 6.25%, more than those with a low one (Al, Ga, In, Mg, Co and Ni): 42 of 42 pairs go the right way. This met our marks. The order within either group wasn't tested. Which way HfO2's phases move with more Y, Sr, Ba, Mg or Ce, against experiment: 5 of 6 go the right way. This met our marks. The wrong one is Mg's."], "members": [{"member": "n = 0 (Zr24Hf8O64)", "r²SCAN+rVV10": -36.4, "r²SCAN": -52.9, "PBEsol": -54.5, "LDA": -41.7, "HSE06": -63.9}, {"member": "n = 1 (Zr24Hf8O63)", "r²SCAN+rVV10": -30.1, "r²SCAN": -46.4, "PBEsol": -47.9, "LDA": -35.0, "HSE06": -57.5}, {"member": "n = 2 (Zr24Hf8O62)", "r²SCAN+rVV10": -29.2, "r²SCAN": -45.5, "PBEsol": -45.3, "LDA": -33.4, "HSE06": -56.9}, {"member": "n = 3 (Zr24Hf8O61)", "r²SCAN+rVV10": -27.5, "r²SCAN": -43.2, "PBEsol": -42.9, "LDA": -31.2, "HSE06": -54.0}, {"member": "n = 4 (Zr24Hf8O60)", "r²SCAN+rVV10": -26.4, "r²SCAN": -41.4, "PBEsol": -39.9, "LDA": -28.9, "HSE06": -51.3}], "agreement": {"margin": 2.0, "all methods": {"on_each_member's_sign": {"agree": 5, "disagree": 0}, "on_each_pair's_order": {"agree": 7, "disagree": 0, "too_close_to_tell": 3}}, "r²SCAN against r²SCAN+rVV10": {"on_each_member's_sign": {"agree": 5, "disagree": 0}, "on_each_pair's_order": {"agree": 7, "disagree": 0, "too_close_to_tell": 3}, "mean_difference": -16.0, "mean_absolute_difference_as_percent_of_the_mean_size": 53.3, "mean_absolute_difference_in_changes_between_members_as_percent_of_their_mean_size": 15.9}, "PBEsol against r²SCAN+rVV10": {"on_each_member's_sign": {"agree": 5, "disagree": 0}, "on_each_pair's_order": {"agree": 7, "disagree": 0, "too_close_to_tell": 3}, "mean_difference": -16.2, "mean_absolute_difference_as_percent_of_the_mean_size": 54.1, "mean_absolute_difference_in_changes_between_members_as_percent_of_their_mean_size": 51.3}, "LDA against r²SCAN+rVV10": {"on_each_member's_sign": {"agree": 5, "disagree": 0}, "on_each_pair's_order": {"agree": 7, "disagree": 0, "too_close_to_tell": 3}, "mean_difference": -4.12, "mean_absolute_difference_as_percent_of_the_mean_size": 13.8, "mean_absolute_difference_in_changes_between_members_as_percent_of_their_mean_size": 30.1}, "HSE06 against r²SCAN+rVV10": {"on_each_member's_sign": {"agree": 5, "disagree": 0}, "on_each_pair's_order": {"agree": 7, "disagree": 0, "too_close_to_tell": 3}, "mean_difference": -26.8, "mean_absolute_difference_as_percent_of_the_mean_size": 89.6, "mean_absolute_difference_in_changes_between_members_as_percent_of_their_mean_size": 29.2}}}, {"quantity": "the tetragonal (P4₂/nmc) phase's energy over the polar phase's, in meV per formula unit", "methods_and_checks": ["DFT, from structures that the learned potential PET-MAD proposed. Each semilocal functional has its own relaxations, and any other method is a single point on those of r²SCAN+rVV10. The nearest checks against measurements follow, for r²SCAN+rVV10. The tetragonal phase's energy over the monoclinic's at 0 K, against the heats of that change in hot HfO2 and ZrO2: 28% too high on 2 values (mark 30%); the change is 98% off. This missed our marks. Whether the dopants with which one lab found a high remanent polarisation (Y, La, Sr, Ba, Nd, Sm and Er) favour polar over monoclinic HfO2, at 6.25%, more than those with a low one (Al, Ga, In, Mg, Co and Ni): 42 of 42 pairs go the right way. This met our marks. The order within either group wasn't tested. Which way HfO2's phases move with more Y, Sr, Ba, Mg or Ce, against experiment: 5 of 6 go the right way. This met our marks. The wrong one is Mg's."], "members": [{"member": "n = 0 (Zr24Hf8O64)", "r²SCAN+rVV10": 40.3, "r²SCAN": 43.3, "PBEsol": 38.2, "LDA": 24.6, "HSE06": 42.8}, {"member": "n = 1 (Zr24Hf8O63)", "r²SCAN+rVV10": 37.5, "r²SCAN": 40.5, "PBEsol": 36.4, "LDA": 22.7, "HSE06": 39.6}, {"member": "n = 2 (Zr24Hf8O62)", "r²SCAN+rVV10": 31.3, "r²SCAN": 34.5, "PBEsol": 31.7, "LDA": 17.4, "HSE06": 33.8}, {"member": "n = 3 (Zr24Hf8O61)", "r²SCAN+rVV10": 27.4, "r²SCAN": 31.0, "PBEsol": 29.2, "LDA": 14.8, "HSE06": 30.1}, {"member": "n = 4 (Zr24Hf8O60)", "r²SCAN+rVV10": 24.3, "r²SCAN": 27.7, "PBEsol": 27.3, "LDA": 13.7, "HSE06": 27.3}], "agreement": {"margin": 2.0, "all methods": {"on_each_member's_sign": {"agree": 5, "disagree": 0}, "on_each_pair's_order": {"agree": 8, "disagree": 0, "too_close_to_tell": 2}}, "r²SCAN against r²SCAN+rVV10": {"on_each_member's_sign": {"agree": 5, "disagree": 0}, "on_each_pair's_order": {"agree": 10, "disagree": 0}, "mean_difference": 3.24, "mean_absolute_difference_as_percent_of_the_mean_size": 10.1, "mean_absolute_difference_in_changes_between_members_as_percent_of_their_mean_size": 3.8}, "PBEsol against r²SCAN+rVV10": {"on_each_member's_sign": {"agree": 5, "disagree": 0}, "on_each_pair's_order": {"agree": 8, "disagree": 0, "too_close_to_tell": 2}, "mean_difference": 0.4, "mean_absolute_difference_as_percent_of_the_mean_size": 5.2, "mean_absolute_difference_in_changes_between_members_as_percent_of_their_mean_size": 31.1}, "LDA against r²SCAN+rVV10": {"on_each_member's_sign": {"agree": 5, "disagree": 0}, "on_each_pair's_order": {"agree": 8, "disagree": 0, "too_close_to_tell": 2}, "mean_difference": -13.5, "mean_absolute_difference_as_percent_of_the_mean_size": 42.0, "mean_absolute_difference_in_changes_between_members_as_percent_of_their_mean_size": 29.5}, "HSE06 against r²SCAN+rVV10": {"on_each_member's_sign": {"agree": 5, "disagree": 0}, "on_each_pair's_order": {"agree": 10, "disagree": 0}, "mean_difference": 2.56, "mean_absolute_difference_as_percent_of_the_mean_size": 8.0, "mean_absolute_difference_in_changes_between_members_as_percent_of_their_mean_size": 4.8}}}, {"quantity": "the polar phase's gap, in eV", "methods_and_checks": ["DFT, from structures that the learned potential PET-MAD proposed. Each semilocal functional has its own relaxations, and any other method is a single point on those of r²SCAN+rVV10. The gap counts a defect's level. The nearest checks against measurements follow. The HSE06 gap, against a film of Hf0.5Zr0.5O2: 6% too high on 1 value (mark 10%). This met our marks."], "members": [{"member": "n = 0 (Zr24Hf8O64)", "r²SCAN+rVV10": 4.49, "r²SCAN": 4.48, "PBEsol": 3.95, "LDA": 3.97, "HSE06": 5.62}, {"member": "n = 1 (Zr24Hf8O63)", "r²SCAN+rVV10": 1.73, "r²SCAN": 1.7, "PBEsol": 1.39, "LDA": 1.36, "HSE06": 2.36}, {"member": "n = 2 (Zr24Hf8O62)", "r²SCAN+rVV10": 1.58, "r²SCAN": 1.56, "PBEsol": 1.27, "LDA": 1.25, "HSE06": 2.2}, {"member": "n = 3 (Zr24Hf8O61)", "r²SCAN+rVV10": 1.55, "r²SCAN": 1.53, "PBEsol": 1.24, "LDA": 1.21, "HSE06": 2.16}, {"member": "n = 4 (Zr24Hf8O60)", "r²SCAN+rVV10": 1.11, "r²SCAN": 1.09, "PBEsol": 0.85, "LDA": 0.83, "HSE06": 1.61}], "agreement": {"margin": 0.03, "all methods": {"on_each_member's_sign": {"agree": 5, "disagree": 0}, "on_each_pair's_order": {"agree": 9, "disagree": 0, "too_close_to_tell": 1}}, "r²SCAN against r²SCAN+rVV10": {"on_each_member's_sign": {"agree": 5, "disagree": 0}, "on_each_pair's_order": {"agree": 9, "disagree": 0, "too_close_to_tell": 1}, "mean_difference": -0.02, "mean_absolute_difference_as_percent_of_the_mean_size": 1.0, "mean_absolute_difference_in_changes_between_members_as_percent_of_their_mean_size": 0.6}, "PBEsol against r²SCAN+rVV10": {"on_each_member's_sign": {"agree": 5, "disagree": 0}, "on_each_pair's_order": {"agree": 9, "disagree": 0, "too_close_to_tell": 1}, "mean_difference": -0.352, "mean_absolute_difference_as_percent_of_the_mean_size": 16.8, "mean_absolute_difference_in_changes_between_members_as_percent_of_their_mean_size": 8.5}, "LDA against r²SCAN+rVV10": {"on_each_member's_sign": {"agree": 5, "disagree": 0}, "on_each_pair's_order": {"agree": 9, "disagree": 0, "too_close_to_tell": 1}, "mean_difference": -0.368, "mean_absolute_difference_as_percent_of_the_mean_size": 17.6, "mean_absolute_difference_in_changes_between_members_as_percent_of_their_mean_size": 7.5}, "HSE06 against r²SCAN+rVV10": {"on_each_member's_sign": {"agree": 5, "disagree": 0}, "on_each_pair's_order": {"agree": 9, "disagree": 0, "too_close_to_tell": 1}, "mean_difference": 0.698, "mean_absolute_difference_as_percent_of_the_mean_size": 33.4, "mean_absolute_difference_in_changes_between_members_as_percent_of_their_mean_size": 18.4}}}, {"quantity": "the barrier to uniform reversal by the tetragonal structure, in meV per formula unit", "methods_and_checks": ["DFT, from structures that the learned potential PET-MAD proposed. Each semilocal functional has its own relaxations, and any other method is a single point on those of r²SCAN+rVV10. A barrier is its top over the starting state, so it leaves out the larger climb from any lower structure on the way. Barriers have no measured values. The nearest checks against measurements follow, for r²SCAN+rVV10. The steepest slope of a uniform reversal's energy against its polarisation, on the route where it's least, against the coercive fields along c of (111) HfO2 films with Ce, Y or Zr: 7.7 times as large on 5 values (mark 50%). This missed our marks. Films switch by nuclei and moving walls."], "members": [{"member": "n = 0 (Zr24Hf8O64)", "r²SCAN+rVV10": 51.6, "r²SCAN": 50.5, "PBEsol": 49.9, "LDA": 47.3, "HSE06": 49.8}, {"member": "n = 1 (Zr24Hf8O63)", "r²SCAN+rVV10": 50.9, "r²SCAN": 49.6, "PBEsol": 49.8, "LDA": 47.4, "HSE06": 48.6}, {"member": "n = 2 (Zr24Hf8O62)", "r²SCAN+rVV10": 52.6, "r²SCAN": 51.3, "PBEsol": 52.5, "LDA": 50.0, "HSE06": 50.0}, {"member": "n = 3 (Zr24Hf8O61)", "r²SCAN+rVV10": 51.5, "r²SCAN": 49.7, "PBEsol": 52.0, "LDA": 49.7, "HSE06": 48.4}, {"member": "n = 4 (Zr24Hf8O60)", "note": "No value, for a reason that its own record gives."}], "agreement": {"margin": 2.0, "all methods": {"on_each_member's_sign": {"agree": 4, "disagree": 0}, "on_each_pair's_order": {"agree": 0, "disagree": 0, "too_close_to_tell": 6}}, "r²SCAN against r²SCAN+rVV10": {"on_each_member's_sign": {"agree": 4, "disagree": 0}, "on_each_pair's_order": {"agree": 0, "disagree": 0, "too_close_to_tell": 6}, "mean_difference": -1.38, "mean_absolute_difference_as_percent_of_the_mean_size": 2.7, "mean_absolute_difference_in_changes_between_members_as_percent_of_their_mean_size": null}, "PBEsol against r²SCAN+rVV10": {"on_each_member's_sign": {"agree": 4, "disagree": 0}, "on_each_pair's_order": {"agree": 0, "disagree": 0, "too_close_to_tell": 6}, "mean_difference": -0.6, "mean_absolute_difference_as_percent_of_the_mean_size": 1.6, "mean_absolute_difference_in_changes_between_members_as_percent_of_their_mean_size": null}, "LDA against r²SCAN+rVV10": {"on_each_member's_sign": {"agree": 4, "disagree": 0}, "on_each_pair's_order": {"agree": 0, "disagree": 0, "too_close_to_tell": 6}, "mean_difference": -3.05, "mean_absolute_difference_as_percent_of_the_mean_size": 5.9, "mean_absolute_difference_in_changes_between_members_as_percent_of_their_mean_size": null}, "HSE06 against r²SCAN+rVV10": {"on_each_member's_sign": {"agree": 4, "disagree": 0}, "on_each_pair's_order": {"agree": 0, "disagree": 0, "too_close_to_tell": 6}, "mean_difference": -2.45, "mean_absolute_difference_as_percent_of_the_mean_size": 4.7, "mean_absolute_difference_in_changes_between_members_as_percent_of_their_mean_size": null}}}, {"quantity": "the barrier to uniform reversal across the cation planes, in meV per formula unit", "methods_and_checks": ["DFT, from structures that the learned potential PET-MAD proposed. Each semilocal functional has its own relaxations, and any other method is a single point on those of r²SCAN+rVV10. A barrier is its top over the starting state, so it leaves out the larger climb from any lower structure on the way. Barriers have no measured values. The nearest checks against measurements follow, for r²SCAN+rVV10. The steepest slope of a uniform reversal's energy against its polarisation, on the route where it's least, against the coercive fields along c of (111) HfO2 films with Ce, Y or Zr: 7.7 times as large on 5 values (mark 50%). This missed our marks. Films switch by nuclei and moving walls."], "members": [{"member": "n = 0 (Zr24Hf8O64)", "r²SCAN+rVV10": 138.6, "r²SCAN": 152.0, "PBEsol": 143.6, "LDA": 139.5, "HSE06": 172.6}, {"member": "n = 1 (Zr24Hf8O63)", "r²SCAN+rVV10": 129.1, "r²SCAN": 143.9, "PBEsol": 132.8, "LDA": 125.7, "HSE06": 164.5}, {"member": "n = 2 (Zr24Hf8O62)", "note": "Its own record lists a doubt. ", "r²SCAN+rVV10": 120.6, "r²SCAN": 136.9, "PBEsol": 122.9, "LDA": 112.8, "HSE06": 156.9}, {"member": "n = 3 (Zr24Hf8O61)", "r²SCAN+rVV10": 108.8, "r²SCAN": 126.6, "PBEsol": 110.4, "LDA": 96.9, "HSE06": 146.9}, {"member": "n = 4 (Zr24Hf8O60)", "r²SCAN+rVV10": 106.7, "r²SCAN": 124.1, "PBEsol": 107.7, "LDA": 94.7, "HSE06": 143.7}], "agreement": {"margin": 2.0, "all methods": {"on_each_member's_sign": {"agree": 5, "disagree": 0}, "on_each_pair's_order": {"agree": 10, "disagree": 0}}, "r²SCAN against r²SCAN+rVV10": {"on_each_member's_sign": {"agree": 5, "disagree": 0}, "on_each_pair's_order": {"agree": 10, "disagree": 0}, "mean_difference": 15.9, "mean_absolute_difference_as_percent_of_the_mean_size": 13.2, "mean_absolute_difference_in_changes_between_members_as_percent_of_their_mean_size": 13.6}, "PBEsol against r²SCAN+rVV10": {"on_each_member's_sign": {"agree": 5, "disagree": 0}, "on_each_pair's_order": {"agree": 10, "disagree": 0}, "mean_difference": 2.72, "mean_absolute_difference_as_percent_of_the_mean_size": 2.3, "mean_absolute_difference_in_changes_between_members_as_percent_of_their_mean_size": 12.0}, "LDA against r²SCAN+rVV10": {"on_each_member's_sign": {"agree": 5, "disagree": 0}, "on_each_pair's_order": {"agree": 10, "disagree": 0}, "mean_difference": -6.84, "mean_absolute_difference_as_percent_of_the_mean_size": 6.0, "mean_absolute_difference_in_changes_between_members_as_percent_of_their_mean_size": 40.8}, "HSE06 against r²SCAN+rVV10": {"on_each_member's_sign": {"agree": 5, "disagree": 0}, "on_each_pair's_order": {"agree": 10, "disagree": 0}, "mean_difference": 36.2, "mean_absolute_difference_as_percent_of_the_mean_size": 29.9, "mean_absolute_difference_in_changes_between_members_as_percent_of_their_mean_size": 11.7}}}, {"quantity": "the barrier on the lowest free path found, in meV per formula unit", "methods_and_checks": ["DFT, from structures that the learned potential PET-MAD proposed. Each semilocal functional has its own relaxations, and any other method is a single point on those of r²SCAN+rVV10. A barrier is its top over the starting state, so it leaves out the larger climb from any lower structure on the way. On a free path the rows of atoms needn't reverse in step, so its barrier depends on the cell's size. The main method is r²SCAN+rVV10. The other methods have only the saddle that is highest in the main one. Barriers have no measured values. The nearest checks against measurements follow, for r²SCAN+rVV10. The steepest slope of a uniform reversal's energy against its polarisation, on the route where it's least, against the coercive fields along c of (111) HfO2 films with Ce, Y or Zr: 7.7 times as large on 5 values (mark 50%). This missed our marks. Films switch by nuclei and moving walls."], "members": [{"member": "n = 0 (Zr24Hf8O64)", "note": "Its rows are in step at its top.", "r²SCAN+rVV10": 51.1, "r²SCAN": 50.1, "PBEsol": 49.3, "LDA": 45.7, "HSE06": 49.4}, {"member": "n = 1 (Zr24Hf8O63)", "note": "Its own record lists a doubt. In r²SCAN no saddle was found near the free path's top, so it has no value there.", "r²SCAN+rVV10": 49.3, "PBEsol": 48.0, "LDA": 44.1, "HSE06": 47.5}, {"member": "n = 2 (Zr24Hf8O62)", "note": "Its rows are in step at its top. Its own record lists a doubt. In r²SCAN and LDA no saddle was found near the free path's top, so it has no value there.", "r²SCAN+rVV10": 50.1, "PBEsol": 49.7, "HSE06": 48.4}, {"member": "n = 3 (Zr24Hf8O61)", "note": "Its own record lists a doubt. A force of 0.07 eV/Å is left in the free path's top. r²SCAN+rVV10 found no saddle near the free path's top, which was only relaxed across PET-MAD's path, and wasn't relaxed in other functionals.", "r²SCAN+rVV10": 47.2, "HSE06": 46.5}, {"member": "n = 4 (Zr24Hf8O60)", "note": "No value, for a reason that its own record gives."}], "agreement": {"margin": 2.0, "all methods": {"on_each_member's_sign": {"agree": 4, "disagree": 0}, "on_each_pair's_order": {"agree": 1, "disagree": 0, "too_close_to_tell": 5}}, "HSE06 against r²SCAN+rVV10": {"on_each_member's_sign": {"agree": 4, "disagree": 0}, "on_each_pair's_order": {"agree": 1, "disagree": 0, "too_close_to_tell": 5}, "mean_difference": -1.48, "mean_absolute_difference_as_percent_of_the_mean_size": 3.0, "mean_absolute_difference_in_changes_between_members_as_percent_of_their_mean_size": 26.4}, "PBEsol against r²SCAN+rVV10": {"on_each_member's_sign": {"agree": 3, "disagree": 0}, "on_each_pair's_order": {"agree": 0, "disagree": 0, "too_close_to_tell": 3}, "mean_difference": -1.17, "mean_absolute_difference_as_percent_of_the_mean_size": 2.3, "mean_absolute_difference_in_changes_between_members_as_percent_of_their_mean_size": null}, "LDA against r²SCAN+rVV10": {"on_each_member's_sign": {"agree": 2, "disagree": 0}, "on_each_pair's_order": {"agree": 0, "disagree": 0, "too_close_to_tell": 1}, "mean_difference": -5.3, "mean_absolute_difference_as_percent_of_the_mean_size": 10.6, "mean_absolute_difference_in_changes_between_members_as_percent_of_their_mean_size": null}}}, {"quantity": "the polarisation that reverses by the tetragonal structure, in μC/cm²", "methods_and_checks": ["DFT, from structures that the learned potential PET-MAD proposed. Each semilocal functional has its own relaxations, and any other method is a single point on those of r²SCAN+rVV10. The nearest checks against measurements follow, for r²SCAN+rVV10. The polarisation by the tetragonal route, against spontaneous ones inferred from Y-doped HfO2 films: 12% off on 3 values (mark 20%). This met our marks. That polarisation, against √3 times the remanent one of (111) HfO2 films with Ce, Y or Zr: 2.1 times as large on 5 values (mark 20%); the changes are 46% off; 2 of 2 go the right way. This missed our marks. A remanent value counts only the part of a film that is polar and switches."], "members": [{"member": "n = 0 (Zr24Hf8O64)", "r²SCAN+rVV10": 53.7, "r²SCAN": 51.8, "PBEsol": 54.4, "LDA": 56.5}, {"member": "n = 1 (Zr24Hf8O63)", "r²SCAN+rVV10": 54.8, "r²SCAN": 52.6, "PBEsol": 55.4, "LDA": 57.7}, {"member": "n = 2 (Zr24Hf8O62)", "r²SCAN+rVV10": 55.6, "r²SCAN": 53.6, "PBEsol": 56.5, "LDA": 58.8}, {"member": "n = 3 (Zr24Hf8O61)", "r²SCAN+rVV10": 56.7, "r²SCAN": 54.5, "PBEsol": 57.7, "LDA": 60.1}, {"member": "n = 4 (Zr24Hf8O60)", "note": "No value, for a reason that its own record gives."}], "agreement": {"margin": 0.3, "all methods": {"on_each_member's_sign": {"agree": 4, "disagree": 0}, "on_each_pair's_order": {"agree": 6, "disagree": 0}}, "r²SCAN against r²SCAN+rVV10": {"on_each_member's_sign": {"agree": 4, "disagree": 0}, "on_each_pair's_order": {"agree": 6, "disagree": 0}, "mean_difference": -2.08, "mean_absolute_difference_as_percent_of_the_mean_size": 3.8, "mean_absolute_difference_in_changes_between_members_as_percent_of_their_mean_size": 11.2}, "PBEsol against r²SCAN+rVV10": {"on_each_member's_sign": {"agree": 4, "disagree": 0}, "on_each_pair's_order": {"agree": 6, "disagree": 0}, "mean_difference": 0.8, "mean_absolute_difference_as_percent_of_the_mean_size": 1.4, "mean_absolute_difference_in_changes_between_members_as_percent_of_their_mean_size": 14.3}, "LDA against r²SCAN+rVV10": {"on_each_member's_sign": {"agree": 4, "disagree": 0}, "on_each_pair's_order": {"agree": 6, "disagree": 0}, "mean_difference": 3.07, "mean_absolute_difference_as_percent_of_the_mean_size": 5.6, "mean_absolute_difference_in_changes_between_members_as_percent_of_their_mean_size": 21.4}}}, {"quantity": "the polarisation that reverses across the cation planes, in μC/cm²", "methods_and_checks": ["DFT, from structures that the learned potential PET-MAD proposed. Each semilocal functional has its own relaxations, and any other method is a single point on those of r²SCAN+rVV10. The nearest checks against measurements follow, for r²SCAN+rVV10. The polarisation by the tetragonal route, against spontaneous ones inferred from Y-doped HfO2 films: 12% off on 3 values (mark 20%). This met our marks. That polarisation, against √3 times the remanent one of (111) HfO2 films with Ce, Y or Zr: 2.1 times as large on 5 values (mark 20%); the changes are 46% off; 2 of 2 go the right way. This missed our marks. A remanent value counts only the part of a film that is polar and switches."], "members": [{"member": "n = 0 (Zr24Hf8O64)", "r²SCAN+rVV10": 66.9, "r²SCAN": 68.2, "PBEsol": 66.6, "LDA": 66.4}, {"member": "n = 1 (Zr24Hf8O63)", "r²SCAN+rVV10": 65.8, "r²SCAN": 67.5, "PBEsol": 65.7, "LDA": 65.3}, {"member": "n = 2 (Zr24Hf8O62)", "r²SCAN+rVV10": 65.0, "r²SCAN": 66.5, "PBEsol": 64.6, "LDA": 64.2}, {"member": "n = 3 (Zr24Hf8O61)", "r²SCAN+rVV10": 63.9, "r²SCAN": 65.5, "PBEsol": 63.4, "LDA": 62.8}, {"member": "n = 4 (Zr24Hf8O60)", "r²SCAN+rVV10": 63.2, "r²SCAN": 64.9, "PBEsol": 62.5, "LDA": 61.8}], "agreement": {"margin": 0.3, "all methods": {"on_each_member's_sign": {"agree": 5, "disagree": 0}, "on_each_pair's_order": {"agree": 10, "disagree": 0}}, "r²SCAN against r²SCAN+rVV10": {"on_each_member's_sign": {"agree": 5, "disagree": 0}, "on_each_pair's_order": {"agree": 10, "disagree": 0}, "mean_difference": 1.56, "mean_absolute_difference_as_percent_of_the_mean_size": 2.4, "mean_absolute_difference_in_changes_between_members_as_percent_of_their_mean_size": 10.8}, "PBEsol against r²SCAN+rVV10": {"on_each_member's_sign": {"agree": 5, "disagree": 0}, "on_each_pair's_order": {"agree": 10, "disagree": 0}, "mean_difference": -0.4, "mean_absolute_difference_as_percent_of_the_mean_size": 0.6, "mean_absolute_difference_in_changes_between_members_as_percent_of_their_mean_size": 15.1}, "LDA against r²SCAN+rVV10": {"on_each_member's_sign": {"agree": 5, "disagree": 0}, "on_each_pair's_order": {"agree": 10, "disagree": 0}, "mean_difference": -0.86, "mean_absolute_difference_as_percent_of_the_mean_size": 1.3, "mean_absolute_difference_in_changes_between_members_as_percent_of_their_mean_size": 25.8}}}]}